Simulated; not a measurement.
{"formula": "ZrPdAl2", "space_group": "P4/mmm", "property": "electric field gradients and quadrupole couplings", "method": {"name": "r²SCAN", "program": "our DFT code", "known_error": "In our tests on 74 crystals, 83 quadrupole couplings of various elements lay typically 10% from the measured ones, and within 25% four times in five, though small ones can be far off."}, "notes": ["The gradients are for atoms at rest. Vzz is the tensor's principal value of largest size. A coupling is the size of eQVzz/h, for the isotope's tabulated quadrupole moment Q (Stone, IAEA, INDC(NDS)-0833, 2021).", "The gradient at Pd is what is left of large parts that cancel. In our repeats of gradients over 0.3 × 10²¹ V/m² that passed our other checks, our DFT code's and VASP's sizes differed by over a quarter at 3 of 36 sites of Pd and 12 of 55 of Pt."], "caution": "Some of these results are doubtful; see the notes after them.", "values": {"sites": {"Zr": {"Vzz_1e21_V_per_m2": 3.56, "asymmetry": 0.0, "isotope": "91Zr", "quadrupole_coupling_size_MHz": 15.1, "highest_NQR_line_MHz": 4.54}, "Pd": {"Vzz_1e21_V_per_m2": 0.87, "asymmetry": 0.0, "isotope": "105Pd", "quadrupole_coupling_size_MHz": 13.9, "highest_NQR_line_MHz": 4.16}, "Al": {"Vzz_1e21_V_per_m2": -1.16, "asymmetry": 0.0, "Vzz_axis": "along c", "isotope": "27Al", "quadrupole_coupling_size_MHz": 4.12, "highest_NQR_line_MHz": 1.23}}}, "structure": {"cell": {"a": 3.058, "c": 7.101}, "sites": [["Zr", "1a", 0, 0, 0], ["Pd", "1b", 0, 0, 0.5], ["Al", "2h", 0.5, 0.5, 0.2884]], "relaxed_in": "r²SCAN", "starting_structure": "a calculated one from the Alexandria database"}, "ground_state": {"method": "r²SCAN", "program": "our DFT code", "energy_above_hull_meV_per_atom": 66, "magnetic_order": "none"}, "notes_on_the_results": {"notes": ["By Löwdin's projections, Al's p orbital along the axis of Vzz holds 0.82 electrons, and the two across it 0.75 each on average. These counts move charge from anions to cations, so they compare only between sites with like neighbours, and to about 0.03 electron. In our tests an imbalance of under 0.2 electron followed the gradient poorly.", "At Zr and Pd, a coarser mesh of k-points may change the gradient by up to a quarter, or by 0.04 × 10²¹ V/m² where it is small.", "The remaining notes are on the crystal's structure and ground state.", "Another structure of this formula, one from Alexandria in space group Cmcm, lies 31 meV per atom below the crystal."]}, "run_times": {"this_property": ["Our DFT code, r²SCAN single point with electric field gradients (4 atoms, 14,256 k-points): 15 s on 16 vCPUs (Intel Xeon).", "Our DFT code, r²SCAN single point with electric field gradients (4 atoms, 5,776 k-points): 14 s on 4 vCPUs (Intel Xeon).", "Our DFT code, r²SCAN single point (4 atoms, 3,072 k-points): 12 s on 4 vCPUs (Intel Xeon).", "Together these used 5.7 vCPU-minutes."]}}